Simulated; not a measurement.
{"material": "amorphous Si₀.₅Y₀.₅O₁.₂₇N₀.₃₂ on GaN", "family": "amorphous insulators on GaN and silicon carbide", "design": {"channel": "GaN", "host": "Y", "guest": "Si", "share": 0.5, "nitrogen": 0.2}, "what": "one periodic stack of amorphous Si₀.₅Y₀.₅O₁.₂₇N₀.₃₂ and GaN(0001), with two interfaces", "formula": "Ga120Y22H18N136O62Si22", "method": "Quenched from the melt with the learned potential PET-MAD, and partly relaxed in r²SCAN with the channel's inner planes held. The barriers use this stack's line-up, HSE06 edges for the channel, and dielectric-dependent PBE0 edges for the vibrating glass. The channel is two mirrored halves, whose backs are capped with hydrogen and face each other across a gap.", "check_against_measurements": {"summary": "Barriers for holes were compared with 18 photoemission values from three groups, mostly of simple oxides on GaN. A change of insulator within one group's values was 0.63 eV off, against 1.03 eV for predicting no change, but among the metal oxides alone it was hardly better than predicting no change. Barriers for electrons failed the same check (1.6 eV off, no better than no change), and oxynitrides, the interface's own dipole and the other properties are unchecked.", "properties": {"barrier for holes": {"bar": "missed, with an error in a change of 0.63 eV, where 0.5 was allowed and predicting no change gives 1.03", "least_change_taken_as_resolved": "0.65 eV"}}, "failed": {"barrier for electrons": "an error in a change of 1.63 eV, against a bar of 0.50 and 1.60 for predicting no change"}}, "known_limit": "Against 12 measured cases on GaN and SiC, ten of this method's conduction edges were within about 0.8 eV, as often high as low. MgO's was about 3 eV too low, and that of an oxide of Al and Ti 1.5 eV too high. So a change in the barrier for electrons between insulators was no better than predicting none.", "caveats": ["By our own rule, a cell is partly crystallised if its cations' strongest Bragg peak is over half a perfect crystal's. Glassy ones have 0.15 to 0.4 of it, and some lie between.", "The hybrid's gaps of these glasses can miss those of real films by about 2 eV either way. Silica's is 9.9 eV against a measured 8.9 (Afanas'ev and Stesmans, 2000), and MgO's barriers on GaN are 2.3 eV for holes and 0.1 for electrons, against a measured 1.2 and 2.8 (Supardan and colleagues, 2019)."], "against_photoemission": "This very pair wasn't compared. In the check's SiO₂ on GaN, the barrier for holes is within 0.1 eV of the median of 2 series of measurements (whose values span 1.2 eV). Nitrogen moves the valence edge, and this design may miss by another amount.", "quench_ps": 13.8, "partly_crystallised": false, "strongest_bragg_peak_of_the_cations": 0.215, "barriers_ev": {"electrons": 1.932, "holes": 0.658}, "r2scan_gap_at_one_k_point_ev": 1.511, "largest_force_left_ev_angstrom": 0.019, "structure_from_learned_potential": {"lattice_angstrom": [[9.567, 5.524, 0.0], [-9.567, 5.524, 0.0], [0.0, 0.0, 45.914]], "sites_fractional": [["Ga", 0.9979, 0.5029, 0.6034], ["Ga", 0.1728, 0.8408, 0.6088], ["Ga", 0.002, 0.0033, 0.6139], ["Ga", 0.1607, 0.3341, 0.6124], ["Ga", 0.329, 0.6675, 0.6119], ["Ga", 0.3301, 0.1731, 0.6114], ["Ga", 0.4969, 0.5034, 0.6127], ["Ga", 0.6618, 0.8355, 0.6107], ["Ga", 0.5007, 0.0125, 0.6117], ["Ga", 0.6638, 0.3363, 0.6098], ["Ga", 0.8328, 0.6716, 0.6133], ["Ga", 0.8297, 0.1641, 0.6101], ["N", 0.165, 0.6693, 0.5959], ["N", 0.3342, 0.0077, 0.5961], ["N", 0.1622, 0.1706, 0.5973], ["N", 0.3288, 0.5007, 0.5986], ["N", 0.4928, 0.8385, 0.5978], ["N", 0.5004, 0.3397, 0.5963], ["N", 0.6658, 0.67, 0.5974], ["N", 0.834, 0.9988, 0.5975], ["N", 0.6694, 0.173, 0.5963], ["N", 0.8308, 0.503, 0.597], ["N", 0.0006, 0.835, 0.5981], ["N", 0.9975, 0.3355, 0.5967], ["Ga", 0.1684, 0.6685, 0.5533], ["Ga", 0.3344, 0.0019, 0.5542], ["Ga", 0.1659, 0.1665, 0.5551], ["Ga", 0.3332, 0.4996, 0.5554], ["Ga", 0.4991, 0.8345, 0.5551], ["Ga", 0.4994, 0.3342, 0.5545], ["Ga", 0.6663, 0.6668, 0.5552], ["Ga", 0.834, 0.9989, 0.555], ["Ga", 0.6668, 0.1673, 0.5542], ["Ga", 0.8309, 0.5005, 0.5538], ["Ga", 0.9993, 0.8337, 0.5552], ["Ga", 0.0001, 0.3318, 0.5537], ["N", 0.0, 0.5, 0.5406], ["N", 0.1667, 0.8333, 0.5406], ["N", 0.0, 0.0, 0.5406], ["N", 0.1667, 0.3333, 0.5406], ["N", 0.3333, 0.6667, 0.5406], ["N", 0.3333, 0.1667, 0.5406], ["N", 0.5, 0.5, 0.5406], ["N", 0.6667, 0.8333, 0.5406], ["N", 0.5, 0.0, 0.5406], ["N", 0.6667, 0.3333, 0.5406], ["N", 0.8333, 0.6667, 0.5406], ["N", 0.8333, 0.1667, 0.5406], ["Ga", 0.0, 0.5, 0.498], ["Ga", 0.1667, 0.8333, 0.498], ["Ga", 0.0, 0.0, 0.498], ["Ga", 0.1667, 0.3333, 0.498], ["Ga", 0.3333, 0.6667, 0.498], ["Ga", 0.3333, 0.1667, 0.498], ["Ga", 0.5, 0.5, 0.498], ["Ga", 0.6667, 0.8333, 0.498], ["Ga", 0.5, 0.0, 0.498], ["Ga", 0.6667, 0.3333, 0.498], ["Ga", 0.8333, 0.6667, 0.498], ["Ga", 0.8333, 0.1667, 0.498], ["N", 0.1667, 0.6667, 0.484], ["N", 0.3333, 1.0, 0.484], ["N", 0.1667, 0.1667, 0.484], ["N", 0.3333, 0.5, 0.484], ["N", 0.5, 0.8333, 0.484], ["N", 0.5, 0.3333, 0.484], ["N", 0.6667, 0.6667, 0.484], ["N", 0.8333, 1.0, 0.484], ["N", 0.6667, 0.1667, 0.484], ["N", 0.8333, 0.5, 0.484], ["N", 0.0, 0.8333, 0.484], ["N", 1.0, 0.3333, 0.484], ["Ga", 0.1667, 0.6667, 0.4414], ["Ga", 0.3333, 1.0, 0.4414], ["Ga", 0.1667, 0.1667, 0.4414], ["Ga", 0.3333, 0.5, 0.4414], ["Ga", 0.5, 0.8333, 0.4414], ["Ga", 0.5, 0.3333, 0.4414], ["Ga", 0.6667, 0.6667, 0.4414], ["Ga", 0.8333, 1.0, 0.4414], ["Ga", 0.6667, 0.1667, 0.4414], ["Ga", 0.8333, 0.5, 0.4414], ["Ga", 0.0, 0.8333, 0.4414], ["Ga", 1.0, 0.3333, 0.4414], ["N", 0.0, 0.5, 0.4274], ["N", 0.1667, 0.8333, 0.4274], ["N", 0.0, 0.0, 0.4274], ["N", 0.1667, 0.3333, 0.4274], ["N", 0.3333, 0.6667, 0.4274], ["N", 0.3333, 0.1667, 0.4274], ["N", 0.5, 0.5, 0.4274], ["N", 0.6667, 0.8333, 0.4274], ["N", 0.5, 0.0, 0.4274], ["N", 0.6667, 0.3333, 0.4274], ["N", 0.8333, 0.6667, 0.4274], ["N", 0.8333, 0.1667, 0.4274], ["Ga", 0.0, 0.5, 0.3848], ["Ga", 0.1667, 0.8333, 0.3848], ["Ga", 0.0, 0.0, 0.3848], ["Ga", 0.1667, 0.3333, 0.3848], ["Ga", 0.3333, 0.6667, 0.3848], ["Ga", 0.3333, 0.1667, 0.3848], ["Ga", 0.5, 0.5, 0.3848], ["Ga", 0.6667, 0.8333, 0.3848], ["Ga", 0.5, 0.0, 0.3848], ["Ga", 0.6667, 0.3333, 0.3848], ["Ga", 0.8333, 0.6667, 0.3848], ["Ga", 0.8333, 0.1667, 0.3848], ["N", 0.1667, 0.6667, 0.3709], ["N", 0.3333, 1.0, 0.3709], ["N", 0.1667, 0.1667, 0.3709], ["N", 0.3333, 0.5, 0.3709], ["N", 0.5, 0.8333, 0.3709], ["N", 0.5, 0.3333, 0.3709], ["N", 0.6667, 0.6667, 0.3709], ["N", 0.8333, 1.0, 0.3709], ["N", 0.6667, 0.1667, 0.3709], ["N", 0.8333, 0.5, 0.3709], ["N", 0.0, 0.8333, 0.3709], ["N", 1.0, 0.3333, 0.3709], ["H", 0.3333, 1.0, 0.3487], ["H", 0.1667, 0.1667, 0.3487], ["H", 0.3333, 0.5, 0.3487], ["H", 0.5, 0.8333, 0.3487], ["H", 0.6667, 0.6667, 0.3487], ["H", 0.6667, 0.1667, 0.3487], ["H", 0.8333, 0.5, 0.3487], ["H", 0.0, 0.8333, 0.3487], ["H", 1.0, 0.3333, 0.3487], ["Ga", 0.9897, 0.4824, 0.9998], ["Ga", 0.1656, 0.826, 0.9989], ["Ga", 0.997, 0.9885, 1.0], ["Ga", 0.1743, 0.3378, 0.0025], ["Ga", 0.3365, 0.6614, 0.0005], ["Ga", 0.3298, 0.1609, 0.0009], ["Ga", 0.5067, 0.499, 0.0016], ["Ga", 0.6677, 0.8293, 0.9977], ["Ga", 0.5007, 0.9973, 0.0019], ["Ga", 0.6645, 0.3285, 0.0002], ["Ga", 0.8379, 0.6578, 0.0005], ["Ga", 0.8435, 0.1612, 0.0018], ["N", 0.1629, 0.6561, 0.0115], ["N", 0.3321, 0.9946, 0.0145], ["N", 0.1633, 0.1607, 0.0136], ["N", 0.3426, 0.5028, 0.0164], ["N", 0.502, 0.8305, 0.0132], ["N", 0.4974, 0.3266, 0.0139], ["N", 0.673, 0.6673, 0.0136], ["N", 0.832, 0.9904, 0.0143], ["N", 0.6717, 0.1633, 0.0127], ["N", 0.8306, 0.4897, 0.0157], ["N", 0.0035, 0.8274, 0.0144], ["N", 0.0037, 0.3291, 0.016], ["Ga", 0.1658, 0.6651, 0.0557], ["Ga", 0.3325, 0.999, 0.0568], ["Ga", 0.1658, 0.1656, 0.0565], ["Ga", 0.3347, 0.5007, 0.0577], ["Ga", 0.5009, 0.8325, 0.0563], ["Ga", 0.4997, 0.3326, 0.0567], ["Ga", 0.668, 0.6676, 0.0562], ["Ga", 0.833, 0.9981, 0.0566], ["Ga", 0.6679, 0.1671, 0.0563], ["Ga", 0.8332, 0.499, 0.0572], ["Ga", 0.0006, 0.8327, 0.0566], ["Ga", 0.0006, 0.3335, 0.0575], ["N", 0.0, 0.5, 0.0705], ["N", 0.1667, 0.8333, 0.0705], ["N", 0.0, 0.0, 0.0705], ["N", 0.1667, 0.3333, 0.0705], ["N", 0.3333, 0.6667, 0.0705], ["N", 0.3333, 0.1667, 0.0705], ["N", 0.5, 0.5, 0.0705], ["N", 0.6667, 0.8333, 0.0705], ["N", 0.5, 0.0, 0.0705], ["N", 0.6667, 0.3333, 0.0705], ["N", 0.8333, 0.6667, 0.0705], ["N", 0.8333, 0.1667, 0.0705], ["Ga", 0.0, 0.5, 0.1131], ["Ga", 0.1667, 0.8333, 0.1131], ["Ga", 0.0, 0.0, 0.1131], ["Ga", 0.1667, 0.3333, 0.1131], ["Ga", 0.3333, 0.6667, 0.1131], ["Ga", 0.3333, 0.1667, 0.1131], ["Ga", 0.5, 0.5, 0.1131], ["Ga", 0.6667, 0.8333, 0.1131], ["Ga", 0.5, 0.0, 0.1131], ["Ga", 0.6667, 0.3333, 0.1131], ["Ga", 0.8333, 0.6667, 0.1131], ["Ga", 0.8333, 0.1667, 0.1131], ["N", 0.1667, 0.6667, 0.1271], ["N", 0.3333, 1.0, 0.1271], ["N", 0.1667, 0.1667, 0.1271], ["N", 0.3333, 0.5, 0.1271], ["N", 0.5, 0.8333, 0.1271], ["N", 0.5, 0.3333, 0.1271], ["N", 0.6667, 0.6667, 0.1271], ["N", 0.8333, 1.0, 0.1271], ["N", 0.6667, 0.1667, 0.1271], ["N", 0.8333, 0.5, 0.1271], ["N", 0.0, 0.8333, 0.1271], ["N", 1.0, 0.3333, 0.1271], ["Ga", 0.1667, 0.6667, 0.1697], ["Ga", 0.3333, 1.0, 0.1697], ["Ga", 0.1667, 0.1667, 0.1697], ["Ga", 0.3333, 0.5, 0.1697], ["Ga", 0.5, 0.8333, 0.1697], ["Ga", 0.5, 0.3333, 0.1697], ["Ga", 0.6667, 0.6667, 0.1697], ["Ga", 0.8333, 1.0, 0.1697], ["Ga", 0.6667, 0.1667, 0.1697], ["Ga", 0.8333, 0.5, 0.1697], ["Ga", 0.0, 0.8333, 0.1697], ["Ga", 1.0, 0.3333, 0.1697], ["N", 0.0, 0.5, 0.1836], ["N", 0.1667, 0.8333, 0.1836], ["N", 0.0, 0.0, 0.1836], ["N", 0.1667, 0.3333, 0.1836], ["N", 0.3333, 0.6667, 0.1836], ["N", 0.3333, 0.1667, 0.1836], ["N", 0.5, 0.5, 0.1836], ["N", 0.6667, 0.8333, 0.1836], ["N", 0.5, 0.0, 0.1836], ["N", 0.6667, 0.3333, 0.1836], ["N", 0.8333, 0.6667, 0.1836], ["N", 0.8333, 0.1667, 0.1836], ["Ga", 0.0, 0.5, 0.2263], ["Ga", 0.1667, 0.8333, 0.2263], ["Ga", 0.0, 0.0, 0.2263], ["Ga", 0.1667, 0.3333, 0.2263], ["Ga", 0.3333, 0.6667, 0.2263], ["Ga", 0.3333, 0.1667, 0.2263], ["Ga", 0.5, 0.5, 0.2263], ["Ga", 0.6667, 0.8333, 0.2263], ["Ga", 0.5, 0.0, 0.2263], ["Ga", 0.6667, 0.3333, 0.2263], ["Ga", 0.8333, 0.6667, 0.2263], ["Ga", 0.8333, 0.1667, 0.2263], ["N", 0.1667, 0.6667, 0.2402], ["N", 0.3333, 1.0, 0.2402], ["N", 0.1667, 0.1667, 0.2402], ["N", 0.3333, 0.5, 0.2402], ["N", 0.5, 0.8333, 0.2402], ["N", 0.5, 0.3333, 0.2402], ["N", 0.6667, 0.6667, 0.2402], ["N", 0.8333, 1.0, 0.2402], ["N", 0.6667, 0.1667, 0.2402], ["N", 0.8333, 0.5, 0.2402], ["N", 0.0, 0.8333, 0.2402], ["N", 1.0, 0.3333, 0.2402], ["H", 0.3333, 1.0, 0.2624], ["H", 0.1667, 0.1667, 0.2624], ["H", 0.3333, 0.5, 0.2624], ["H", 0.5, 0.8333, 0.2624], ["H", 0.6667, 0.6667, 0.2624], ["H", 0.6667, 0.1667, 0.2624], ["H", 0.8333, 0.5, 0.2624], ["H", 0.0, 0.8333, 0.2624], ["H", 1.0, 0.3333, 0.2624], ["Si", 0.364, 0.4983, 0.9498], ["Y", 0.573, 0.315, 0.8363], ["O", 0.2656, 0.115, 0.7645], ["O", 0.6401, 0.009, 0.8213], ["Si", 0.7461, 0.6751, 0.8685], ["Y", 0.8423, 0.0715, 0.7342], ["O", 0.5373, 0.331, 0.7603], ["O", 0.1361, 0.0036, 0.7113], ["O", 0.6021, 0.6523, 0.8872], ["Si", 0.1251, 0.9939, 0.746], ["O", 0.2273, 0.8341, 0.8649], ["Y", 0.1539, 0.5451, 0.9323], ["O", 0.1415, 0.5749, 0.8814], ["O", 0.9004, 0.1646, 0.9631], ["N", 0.736, 0.1673, 0.9205], ["O", 0.739, 0.7548, 0.7664], ["O", 0.239, 0.8467, 0.8037], ["O", 0.355, 0.6471, 0.9591], ["Y", 0.8276, 0.786, 0.936], ["O", 0.6642, 0.2167, 0.8689], ["Si", 0.4196, 0.2172, 0.7807], ["O", 0.8298, 0.3924, 0.8201], ["O", 0.375, 0.0255, 0.9144], ["O", 0.9483, 0.2387, 0.7738], ["O", 0.6191, 0.9032, 0.7575], ["O", 0.3729, 0.9282, 0.7476], ["O", 0.5068, 0.7238, 0.7984], ["O", 0.2054, 0.8405, 0.6492], ["O", 0.5313, 0.6961, 0.6966], ["Si", 0.8884, 0.2695, 0.9398], ["O", 0.6773, 0.9683, 0.7009], ["O", 0.095, 0.9287, 0.8365], ["N", 0.8327, 0.6487, 0.6543], ["O", 0.8532, 0.5993, 0.7862], ["N", 0.5246, 0.5197, 0.6529], ["Si", 0.334, 0.9949, 0.9487], ["O", 0.3138, 0.1264, 0.9597], ["N", 0.9395, 0.431, 0.9583], ["O", 0.7669, 0.2245, 0.727], ["N", 0.8801, 0.7869, 0.8892], ["Y", 0.11, 0.1705, 0.9392], ["O", 0.7508, 0.7696, 0.8391], ["Y", 0.2879, 0.537, 0.8102], ["Si", 0.7625, 0.1544, 0.8833], ["O", 0.6716, 0.8422, 0.9564], ["O", 0.6295, 0.8457, 0.6488], ["Y", 0.8975, 0.4708, 0.8688], ["O", 0.0273, 0.3214, 0.9188], ["O", 0.0143, 0.6524, 0.8318], ["Y", 0.1392, 0.197, 0.7938], ["O", 0.8373, 0.1567, 0.6492], ["Y", 0.5794, 0.8232, 0.8448], ["Si", 0.5876, 0.7475, 0.7669], ["Si", 0.4907, 0.201, 0.6631], ["O", 0.844, 0.5008, 0.7223], ["O", 0.0069, 0.0307, 0.7587], ["Si", 0.2832, 0.7194, 0.8699], ["N", 0.9133, 0.2452, 0.8654], ["N", 0.347, 0.1974, 0.6511], ["O", 0.5239, 0.0858, 0.6489], ["N", 0.2218, 0.3997, 0.766], ["Y", 0.2011, 0.2017, 0.6829], ["O", 0.5082, 0.5134, 0.9612], ["O", 0.0316, 0.4341, 0.7324], ["Si", 0.2666, 0.7597, 0.6701], ["O", 0.9911, 0.9678, 0.9596], ["N", 0.3303, 0.4811, 0.9135], ["Y", 0.1766, 0.7194, 0.7445], ["Y", 0.2605, 0.0568, 0.8776], ["O", 0.3387, 0.7257, 0.8368], ["O", 0.7099, 0.9822, 0.8814], ["O", 0.6284, 0.5232, 0.6991], ["O", 0.9361, 0.0385, 0.8169], ["N", 0.4224, 0.7517, 0.8914], ["Y", 0.027, 0.8256, 0.6755], ["Si", 0.4831, 0.5353, 0.6878], ["O", 0.5041, 0.5869, 0.7522], ["Y", 0.8504, 0.1898, 0.8183], ["Si", 0.8816, 0.3821, 0.7151], ["Si", 0.337, 0.5066, 0.739], ["O", 0.0363, 0.9988, 0.6531], ["N", 0.2109, 0.3724, 0.9632], ["Si", 0.9637, 0.2555, 0.6699], ["O", 0.3165, 0.6422, 0.7417], ["N", 0.8582, 0.639, 0.961], ["Si", 0.4326, 0.5947, 0.888], ["O", 0.2057, 0.8429, 0.9582], ["N", 0.8057, 0.4618, 0.9106], ["Y", 0.5345, 0.0478, 0.7162], ["O", 0.3702, 0.5218, 0.8564], ["O", 0.6451, 0.3577, 0.653], ["N", 0.3395, 0.4269, 0.7073], ["O", 0.4278, 0.8573, 0.6833], ["Y", 0.1479, 0.339, 0.8746], ["O", 0.6661, 0.3511, 0.9597], ["O", 0.4795, 0.0007, 0.961], ["Y", 0.9307, 0.9834, 0.8643], ["Si", 0.1484, 0.8161, 0.8321], ["Y", 0.5743, 0.9194, 0.9272], ["Si", 0.5728, 0.841, 0.6803], ["Y", 0.4583, 0.9296, 0.7901], ["O", 0.1156, 0.3129, 0.6526], ["Si", 0.9403, 0.5383, 0.8028], ["O", 0.4906, 0.195, 0.6979], ["O", 0.4904, 0.1415, 0.7993], ["O", 0.0641, 0.8383, 0.7588], ["Y", 0.9099, 0.8355, 0.7955], ["Y", 0.6934, 0.5309, 0.7464], ["O", 0.2771, 0.6439, 0.6509], ["Si", 0.6747, 0.5194, 0.6641], ["O", 0.1577, 0.7271, 0.6969], ["O", 0.1315, 0.3342, 0.8263], ["N", 0.1199, 0.1304, 0.8909], ["O", 0.7201, 0.5248, 0.8562], ["Si", 0.8199, 0.4849, 0.9467], ["O", 0.9866, 0.1782, 0.6982], ["O", 0.9294, 0.376, 0.6816], ["N", 0.075, 0.5305, 0.7868], ["Si", 0.0658, 0.4005, 0.7646], ["O", 0.446, 0.2512, 0.874], ["O", 0.3748, 0.2858, 0.8078], ["Y", 0.5905, 0.2699, 0.9121]]}, "structure_after_r2scan": {"lattice_angstrom": [[9.567, 5.524, 0.0], [-9.567, 5.524, 0.0], [0.0, 0.0, 45.914]], "sites_fractional": [["Ga", 0.9978, 0.5033, 0.604], ["Ga", 0.1725, 0.841, 0.6089], ["Ga", 0.0018, 0.0033, 0.6138], ["Ga", 0.1607, 0.3342, 0.6122], ["Ga", 0.3287, 0.6682, 0.6119], ["Ga", 0.3295, 0.1736, 0.6112], ["Ga", 0.497, 0.5041, 0.6128], ["Ga", 0.6614, 0.8364, 0.6108], ["Ga", 0.5007, 0.0135, 0.6117], ["Ga", 0.6639, 0.3369, 0.6101], ["Ga", 0.8329, 0.6726, 0.6131], ["Ga", 0.83, 0.1649, 0.6101], ["N", 0.1648, 0.6696, 0.596], ["N", 0.334, 0.008, 0.596], ["N", 0.1617, 0.1708, 0.5972], ["N", 0.3288, 0.5014, 0.5986], ["N", 0.4926, 0.8391, 0.5978], ["N", 0.5008, 0.3405, 0.5963], ["N", 0.6656, 0.6712, 0.5974], ["N", 0.8337, 0.9994, 0.5975], ["N", 0.6696, 0.1739, 0.5963], ["N", 0.8307, 0.5032, 0.5971], ["N", 0.001, 0.8356, 0.5979], ["N", 0.9977, 0.3361, 0.5966], ["Ga", 0.1683, 0.6685, 0.5535], ["Ga", 0.3344, 0.002, 0.5543], ["Ga", 0.1658, 0.1666, 0.5551], ["Ga", 0.3332, 0.4997, 0.5554], ["Ga", 0.499, 0.8346, 0.5552], ["Ga", 0.4996, 0.3343, 0.5546], ["Ga", 0.6663, 0.6671, 0.5553], ["Ga", 0.834, 0.999, 0.5551], ["Ga", 0.6669, 0.1674, 0.5543], ["Ga", 0.831, 0.5005, 0.554], ["Ga", 0.9994, 0.8338, 0.5553], ["Ga", 0.0002, 0.3321, 0.5539], ["N", 0.0, 0.5, 0.5406], ["N", 0.1667, 0.8333, 0.5406], ["N", 0.0, 0.0, 0.5406], ["N", 0.1667, 0.3333, 0.5406], ["N", 0.3333, 0.6667, 0.5406], ["N", 0.3333, 0.1667, 0.5406], ["N", 0.5, 0.5, 0.5406], ["N", 0.6667, 0.8333, 0.5406], ["N", 0.5, 0.0, 0.5406], ["N", 0.6667, 0.3333, 0.5406], ["N", 0.8333, 0.6667, 0.5406], ["N", 0.8333, 0.1667, 0.5406], ["Ga", 0.0, 0.5, 0.498], ["Ga", 0.1667, 0.8333, 0.498], ["Ga", 0.0, 0.0, 0.498], ["Ga", 0.1667, 0.3333, 0.498], ["Ga", 0.3333, 0.6667, 0.498], ["Ga", 0.3333, 0.1667, 0.498], ["Ga", 0.5, 0.5, 0.498], ["Ga", 0.6667, 0.8333, 0.498], ["Ga", 0.5, 0.0, 0.498], ["Ga", 0.6667, 0.3333, 0.498], ["Ga", 0.8333, 0.6667, 0.498], ["Ga", 0.8333, 0.1667, 0.498], ["N", 0.1667, 0.6667, 0.484], ["N", 0.3333, 1.0, 0.484], ["N", 0.1667, 0.1667, 0.484], ["N", 0.3333, 0.5, 0.484], ["N", 0.5, 0.8333, 0.484], ["N", 0.5, 0.3333, 0.484], ["N", 0.6667, 0.6667, 0.484], ["N", 0.8333, 1.0, 0.484], ["N", 0.6667, 0.1667, 0.484], ["N", 0.8333, 0.5, 0.484], ["N", 0.0, 0.8333, 0.484], ["N", 1.0, 0.3333, 0.484], ["Ga", 0.1667, 0.6667, 0.4414], ["Ga", 0.3333, 1.0, 0.4414], ["Ga", 0.1667, 0.1667, 0.4414], ["Ga", 0.3333, 0.5, 0.4414], ["Ga", 0.5, 0.8333, 0.4414], ["Ga", 0.5, 0.3333, 0.4414], ["Ga", 0.6667, 0.6667, 0.4414], ["Ga", 0.8333, 1.0, 0.4414], ["Ga", 0.6667, 0.1667, 0.4414], ["Ga", 0.8333, 0.5, 0.4414], ["Ga", 0.0, 0.8333, 0.4414], ["Ga", 1.0, 0.3333, 0.4414], ["N", 0.0, 0.5, 0.4274], ["N", 0.1667, 0.8333, 0.4274], ["N", 0.0, 0.0, 0.4274], ["N", 0.1667, 0.3333, 0.4274], ["N", 0.3333, 0.6667, 0.4274], ["N", 0.3333, 0.1667, 0.4274], ["N", 0.5, 0.5, 0.4274], ["N", 0.6667, 0.8333, 0.4274], ["N", 0.5, 0.0, 0.4274], ["N", 0.6667, 0.3333, 0.4274], ["N", 0.8333, 0.6667, 0.4274], ["N", 0.8333, 0.1667, 0.4274], ["Ga", 0.0, 0.5, 0.3848], ["Ga", 0.1667, 0.8333, 0.3848], ["Ga", 0.0, 0.0, 0.3848], ["Ga", 0.1667, 0.3333, 0.3848], ["Ga", 0.3333, 0.6667, 0.3848], ["Ga", 0.3333, 0.1667, 0.3848], ["Ga", 0.5, 0.5, 0.3848], ["Ga", 0.6667, 0.8333, 0.3848], ["Ga", 0.5, 0.0, 0.3848], ["Ga", 0.6667, 0.3333, 0.3848], ["Ga", 0.8333, 0.6667, 0.3848], ["Ga", 0.8333, 0.1667, 0.3848], ["N", 0.1667, 0.6667, 0.3709], ["N", 0.3333, 1.0, 0.3709], ["N", 0.1667, 0.1667, 0.3709], ["N", 0.3333, 0.5, 0.3709], ["N", 0.5, 0.8333, 0.3709], ["N", 0.5, 0.3333, 0.3709], ["N", 0.6667, 0.6667, 0.3709], ["N", 0.8333, 1.0, 0.3709], ["N", 0.6667, 0.1667, 0.3709], ["N", 0.8333, 0.5, 0.3709], ["N", 0.0, 0.8333, 0.3709], ["N", 1.0, 0.3333, 0.3709], ["H", 0.3333, 1.0, 0.3487], ["H", 0.1667, 0.1667, 0.3487], ["H", 0.3333, 0.5, 0.3487], ["H", 0.5, 0.8333, 0.3487], ["H", 0.6667, 0.6667, 0.3487], ["H", 0.6667, 0.1667, 0.3487], ["H", 0.8333, 0.5, 0.3487], ["H", 0.0, 0.8333, 0.3487], ["H", 1.0, 0.3333, 0.3487], ["Ga", 0.9896, 0.483, 0.9995], ["Ga", 0.1662, 0.8266, 0.9988], ["Ga", 0.998, 0.99, 0.9996], ["Ga", 0.1745, 0.3385, 0.002], ["Ga", 0.3367, 0.6623, 0.0003], ["Ga", 0.3305, 0.1614, 0.0006], ["Ga", 0.5068, 0.5003, 0.0012], ["Ga", 0.6681, 0.8307, 0.9973], ["Ga", 0.5013, 0.9981, 0.0018], ["Ga", 0.665, 0.3299, 1.0], ["Ga", 0.8382, 0.6592, 0.0001], ["Ga", 0.8436, 0.1621, 0.0015], ["N", 0.1634, 0.6569, 0.0116], ["N", 0.3328, 0.9951, 0.0145], ["N", 0.1644, 0.1616, 0.0135], ["N", 0.3429, 0.5038, 0.0163], ["N", 0.5024, 0.8312, 0.0131], ["N", 0.498, 0.3279, 0.0137], ["N", 0.6732, 0.6684, 0.0134], ["N", 0.8327, 0.9917, 0.0141], ["N", 0.6722, 0.1645, 0.0127], ["N", 0.831, 0.491, 0.0155], ["N", 0.0042, 0.8286, 0.0142], ["N", 0.0039, 0.3299, 0.0158], ["Ga", 0.1657, 0.6651, 0.0556], ["Ga", 0.3325, 0.9991, 0.0567], ["Ga", 0.1659, 0.1657, 0.0563], ["Ga", 0.3347, 0.5008, 0.0575], ["Ga", 0.5009, 0.8326, 0.0562], ["Ga", 0.4997, 0.3328, 0.0565], ["Ga", 0.668, 0.6678, 0.056], ["Ga", 0.833, 0.9981, 0.0564], ["Ga", 0.668, 0.1673, 0.0562], ["Ga", 0.8333, 0.4992, 0.057], ["Ga", 0.0007, 0.8328, 0.0564], ["Ga", 0.0006, 0.3337, 0.0573], ["N", 0.0, 0.5, 0.0705], ["N", 0.1667, 0.8333, 0.0705], ["N", 0.0, 0.0, 0.0705], ["N", 0.1667, 0.3333, 0.0705], ["N", 0.3333, 0.6667, 0.0705], ["N", 0.3333, 0.1667, 0.0705], ["N", 0.5, 0.5, 0.0705], ["N", 0.6667, 0.8333, 0.0705], ["N", 0.5, 0.0, 0.0705], ["N", 0.6667, 0.3333, 0.0705], ["N", 0.8333, 0.6667, 0.0705], ["N", 0.8333, 0.1667, 0.0705], ["Ga", 0.0, 0.5, 0.1131], ["Ga", 0.1667, 0.8333, 0.1131], ["Ga", 0.0, 0.0, 0.1131], ["Ga", 0.1667, 0.3333, 0.1131], ["Ga", 0.3333, 0.6667, 0.1131], ["Ga", 0.3333, 0.1667, 0.1131], ["Ga", 0.5, 0.5, 0.1131], ["Ga", 0.6667, 0.8333, 0.1131], ["Ga", 0.5, 0.0, 0.1131], ["Ga", 0.6667, 0.3333, 0.1131], ["Ga", 0.8333, 0.6667, 0.1131], ["Ga", 0.8333, 0.1667, 0.1131], ["N", 0.1667, 0.6667, 0.1271], ["N", 0.3333, 1.0, 0.1271], ["N", 0.1667, 0.1667, 0.1271], ["N", 0.3333, 0.5, 0.1271], ["N", 0.5, 0.8333, 0.1271], ["N", 0.5, 0.3333, 0.1271], ["N", 0.6667, 0.6667, 0.1271], ["N", 0.8333, 1.0, 0.1271], ["N", 0.6667, 0.1667, 0.1271], ["N", 0.8333, 0.5, 0.1271], ["N", 0.0, 0.8333, 0.1271], ["N", 1.0, 0.3333, 0.1271], ["Ga", 0.1667, 0.6667, 0.1697], ["Ga", 0.3333, 1.0, 0.1697], ["Ga", 0.1667, 0.1667, 0.1697], ["Ga", 0.3333, 0.5, 0.1697], ["Ga", 0.5, 0.8333, 0.1697], ["Ga", 0.5, 0.3333, 0.1697], ["Ga", 0.6667, 0.6667, 0.1697], ["Ga", 0.8333, 1.0, 0.1697], ["Ga", 0.6667, 0.1667, 0.1697], ["Ga", 0.8333, 0.5, 0.1697], ["Ga", 0.0, 0.8333, 0.1697], ["Ga", 1.0, 0.3333, 0.1697], ["N", 0.0, 0.5, 0.1836], ["N", 0.1667, 0.8333, 0.1836], ["N", 0.0, 0.0, 0.1836], ["N", 0.1667, 0.3333, 0.1836], ["N", 0.3333, 0.6667, 0.1836], ["N", 0.3333, 0.1667, 0.1836], ["N", 0.5, 0.5, 0.1836], ["N", 0.6667, 0.8333, 0.1836], ["N", 0.5, 0.0, 0.1836], ["N", 0.6667, 0.3333, 0.1836], ["N", 0.8333, 0.6667, 0.1836], ["N", 0.8333, 0.1667, 0.1836], ["Ga", 0.0, 0.5, 0.2263], ["Ga", 0.1667, 0.8333, 0.2263], ["Ga", 0.0, 0.0, 0.2263], ["Ga", 0.1667, 0.3333, 0.2263], ["Ga", 0.3333, 0.6667, 0.2263], ["Ga", 0.3333, 0.1667, 0.2263], ["Ga", 0.5, 0.5, 0.2263], ["Ga", 0.6667, 0.8333, 0.2263], ["Ga", 0.5, 0.0, 0.2263], ["Ga", 0.6667, 0.3333, 0.2263], ["Ga", 0.8333, 0.6667, 0.2263], ["Ga", 0.8333, 0.1667, 0.2263], ["N", 0.1667, 0.6667, 0.2402], ["N", 0.3333, 1.0, 0.2402], ["N", 0.1667, 0.1667, 0.2402], ["N", 0.3333, 0.5, 0.2402], ["N", 0.5, 0.8333, 0.2402], ["N", 0.5, 0.3333, 0.2402], ["N", 0.6667, 0.6667, 0.2402], ["N", 0.8333, 1.0, 0.2402], ["N", 0.6667, 0.1667, 0.2402], ["N", 0.8333, 0.5, 0.2402], ["N", 0.0, 0.8333, 0.2402], ["N", 1.0, 0.3333, 0.2402], ["H", 0.3333, 1.0, 0.2624], ["H", 0.1667, 0.1667, 0.2624], ["H", 0.3333, 0.5, 0.2624], ["H", 0.5, 0.8333, 0.2624], ["H", 0.6667, 0.6667, 0.2624], ["H", 0.6667, 0.1667, 0.2624], ["H", 0.8333, 0.5, 0.2624], ["H", 0.0, 0.8333, 0.2624], ["H", 1.0, 0.3333, 0.2624], ["Si", 0.3624, 0.4996, 0.9495], ["Y", 0.5714, 0.3164, 0.8364], ["O", 0.2662, 0.1178, 0.7643], ["O", 0.6399, 0.0112, 0.8209], ["Si", 0.7451, 0.6784, 0.8678], ["Y", 0.8432, 0.0763, 0.7343], ["O", 0.5386, 0.3312, 0.7598], ["O", 0.1387, 0.0087, 0.7109], ["O", 0.6012, 0.6581, 0.8862], ["Si", 0.1264, 0.9977, 0.7457], ["O", 0.2262, 0.8363, 0.8641], ["Y", 0.1538, 0.5504, 0.9315], ["O", 0.1388, 0.5775, 0.8809], ["O", 0.9001, 0.1681, 0.9628], ["N", 0.7372, 0.1685, 0.9201], ["O", 0.7404, 0.76, 0.7651], ["O", 0.2363, 0.8477, 0.8028], ["O", 0.3528, 0.648, 0.959], ["Y", 0.8294, 0.7896, 0.9352], ["O", 0.6666, 0.221, 0.8689], ["Si", 0.4202, 0.2198, 0.7805], ["O", 0.8286, 0.3956, 0.82], ["O", 0.3731, 0.0208, 0.9141], ["O", 0.9465, 0.2421, 0.773], ["O", 0.6195, 0.9075, 0.757], ["O", 0.373, 0.9332, 0.7474], ["O", 0.5092, 0.728, 0.798], ["O", 0.2038, 0.8411, 0.6492], ["O", 0.5343, 0.7035, 0.6965], ["Si", 0.8883, 0.273, 0.9395], ["O", 0.6793, 0.9764, 0.7005], ["O", 0.0964, 0.934, 0.8358], ["N", 0.8338, 0.6513, 0.654], ["O", 0.8527, 0.6005, 0.7853], ["N", 0.5253, 0.5241, 0.6529], ["Si", 0.3349, 0.9938, 0.9485], ["O", 0.3172, 0.126, 0.9597], ["N", 0.9401, 0.4346, 0.958], ["O", 0.7698, 0.2317, 0.726], ["N", 0.8791, 0.7901, 0.8885], ["Y", 0.1066, 0.1725, 0.9385], ["O", 0.751, 0.7721, 0.8383], ["Y", 0.2891, 0.5389, 0.8097], ["Si", 0.7624, 0.1556, 0.883], ["O", 0.6721, 0.8452, 0.9561], ["O", 0.6313, 0.8518, 0.6487], ["Y", 0.8951, 0.4738, 0.8686], ["O", 0.0267, 0.3263, 0.9183], ["O", 0.0117, 0.6568, 0.8313], ["Y", 0.1398, 0.2, 0.7935], ["O", 0.8395, 0.1618, 0.6491], ["Y", 0.5787, 0.8248, 0.8441], ["Si", 0.5881, 0.7512, 0.7663], ["Si", 0.4893, 0.2045, 0.6629], ["O", 0.8439, 0.5068, 0.7205], ["O", 0.0085, 0.0351, 0.758], ["Si", 0.2811, 0.7209, 0.8691], ["N", 0.9126, 0.2419, 0.8648], ["N", 0.3452, 0.1997, 0.6508], ["O", 0.5234, 0.0903, 0.6485], ["N", 0.2198, 0.4013, 0.7655], ["Y", 0.2059, 0.2086, 0.6835], ["O", 0.5071, 0.5159, 0.9609], ["O", 0.0329, 0.4426, 0.7323], ["Si", 0.2673, 0.763, 0.6703], ["O", 0.992, 0.9709, 0.9594], ["N", 0.3302, 0.485, 0.9132], ["Y", 0.1764, 0.7226, 0.7449], ["Y", 0.2582, 0.0568, 0.8777], ["O", 0.3368, 0.7273, 0.836], ["O", 0.706, 0.9828, 0.8813], ["O", 0.6296, 0.5297, 0.699], ["O", 0.9346, 0.0401, 0.8159], ["N", 0.4188, 0.7526, 0.8907], ["Y", 0.0262, 0.8277, 0.676], ["Si", 0.4848, 0.5421, 0.6879], ["O", 0.5047, 0.5887, 0.7523], ["Y", 0.8497, 0.1925, 0.8177], ["Si", 0.8846, 0.3893, 0.7143], ["Si", 0.3373, 0.5109, 0.7392], ["O", 0.0343, 0.9974, 0.6529], ["N", 0.2105, 0.3721, 0.9628], ["Si", 0.9665, 0.2594, 0.6698], ["O", 0.3206, 0.6489, 0.7429], ["N", 0.8558, 0.6411, 0.9605], ["Si", 0.4313, 0.5979, 0.8876], ["O", 0.2059, 0.8422, 0.9582], ["N", 0.8031, 0.4633, 0.9104], ["Y", 0.5358, 0.0544, 0.7165], ["O", 0.3692, 0.5246, 0.8561], ["O", 0.6437, 0.3615, 0.6529], ["N", 0.3399, 0.4344, 0.707], ["O", 0.429, 0.8634, 0.6829], ["Y", 0.1463, 0.3403, 0.8742], ["O", 0.6668, 0.3516, 0.9596], ["O", 0.4802, 0.0, 0.9609], ["Y", 0.93, 0.9869, 0.8635], ["Si", 0.1471, 0.8194, 0.8315], ["Y", 0.5745, 0.9202, 0.9264], ["Si", 0.5745, 0.848, 0.6802], ["Y", 0.4569, 0.9315, 0.7899], ["O", 0.1175, 0.3146, 0.6523], ["Si", 0.9395, 0.5408, 0.8027], ["O", 0.4888, 0.1984, 0.6977], ["O", 0.489, 0.1431, 0.7994], ["O", 0.0627, 0.8407, 0.7578], ["Y", 0.9088, 0.8379, 0.7948], ["Y", 0.6939, 0.5327, 0.7464], ["O", 0.2791, 0.648, 0.651], ["Si", 0.6752, 0.524, 0.6642], ["O", 0.1593, 0.7301, 0.6971], ["O", 0.1307, 0.3361, 0.826], ["N", 0.1178, 0.1315, 0.8906], ["O", 0.7179, 0.5273, 0.8558], ["Si", 0.8192, 0.4871, 0.9465], ["O", 0.9886, 0.1825, 0.6982], ["O", 0.9352, 0.3826, 0.6811], ["N", 0.0737, 0.5321, 0.7869], ["Si", 0.065, 0.4039, 0.7644], ["O", 0.4451, 0.25, 0.8743], ["O", 0.3764, 0.291, 0.8071], ["Y", 0.5908, 0.2701, 0.912]]}, "definitions": "The barrier for holes is the channel's valence edge less the insulator's, and that for electrons is the insulator's conduction edge less the channel's. By our own rule, the glass's valence edge passes over one filled level for every 20 anions, which in oxides usually puts it 0.2 to 0.7 eV under the highest, and with nitrogen can put it further. Its conduction edge passes over up to as many empty levels that are spread over fewer than ten atoms.", "run_times": ["r²SCAN and HSE06 on the channel's crystal (4 atoms): 11 s on 16 vCPUs (Intel Xeon).", "melt, quench and vibrations of the glass with PET-MAD, 6 runs (109 atoms): 2,587 to 2,685 s each on 4 vCPUs (AMD EPYC).", "r²SCAN relaxation of the glass in the DFT code, 6 runs (109 atoms): 189 to 656 s each on 16 vCPUs (AMD EPYC, Intel Xeon).", "levels of the glass in the DFT code, once with HSE06 and twice with dielectric-dependent PBE0, 6 runs (109 atoms): 185 to 458 s each on 16 vCPUs (AMD EPYC, Intel Xeon).", "melt and quench of the insulator on the channel with PET-MAD, 10 runs (290 atoms): 515 to 1,309 s each on 16 vCPUs (AMD EPYC, Intel Xeon).", "r²SCAN relaxation of the stack in the DFT code, 10 runs (380 atoms): 446 to 1,034 s each on 16 vCPUs (Intel Xeon)."]}